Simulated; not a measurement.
{"formula": "V5CoIr4", "space_group": "P4/mmm", "property": "electric field gradients and quadrupole couplings", "method": {"name": "r²SCAN", "program": "dft", "known_error": "These runs use the DFT code's usual PAW data, as the ground state did."}, "notes": ["The gradients are for atoms at rest. Vzz is the tensor's principal value of largest size. A coupling is the size of eQVzz/h, for the isotope's tabulated quadrupole moment Q (Stone, IAEA, INDC(NDS)-0833, 2021). A site's number counts its element's sites in the structure's order.", "Spin–orbit coupling is left out, which can move the gradients at and beside Ir. In our tests it moved some heavy elements' by next to nothing, and Bi's in Bi₂Se₃ by over half.", "The gradients are those of the magnetic state, whose order, uneven filling of the orbitals or slight distortion can give a site a gradient or an asymmetry that the structure's symmetry forbids. Where it makes a site's atoms differ, the largest is given. An NQR line leaves out the hyperfine field of that order, which would split it.", "The remaining notes are on the crystal's structure and ground state.", "r²SCAN puts the magnetic metals Cr, Fe and Co too low in energy beside many of their compounds, so one that has been made can seem unstable, most of all where that element is among its competing phases.", "r²SCAN can give a metal moments that are too large, or that the real one lacks, and can choose the wrong order."], "caution": "Some of these results are doubtful; see the notes after them.", "structure": {"cell": {"a": 2.768, "c": 17.467}, "sites": [["V", "1a", 0, 0, 0], ["V", "2g", 0, 0, 0.2066], ["V", "2g", 0, 0, 0.4107], ["Co", "1d", 0.5, 0.5, 0.5], ["Ir", "2h", 0.5, 0.5, 0.1017], ["Ir", "2h", 0.5, 0.5, 0.3123]], "relaxed_in": "r²SCAN", "starting_structure": "a calculated one from the Alexandria database"}, "values": {"sites": {"V1": {"Vzz_1e21_V_per_m2": 0.7, "asymmetry": 0.0, "isotope": "51V", "quadrupole_coupling_size_MHz": 0.88, "highest_NQR_line_MHz": 0.189}, "V2": {"Vzz_1e21_V_per_m2": 0.92, "asymmetry": 0.0, "isotope": "51V", "quadrupole_coupling_size_MHz": 1.15, "highest_NQR_line_MHz": 0.247}, "V3": {"Vzz_1e21_V_per_m2": 1.88, "asymmetry": 0.0, "isotope": "51V", "quadrupole_coupling_size_MHz": 2.36, "highest_NQR_line_MHz": 0.506}, "Co": {"Vzz_1e21_V_per_m2": 4.08, "asymmetry": 0.0, "isotope": "59Co", "quadrupole_coupling_size_MHz": 41.5, "highest_NQR_line_MHz": 8.88}, "Ir1": {"Vzz_1e21_V_per_m2": 8.51, "asymmetry": 0.0, "Vzz_axis": "along c", "isotope": "191Ir", "quadrupole_coupling_size_MHz": 168, "highest_NQR_line_MHz": 84.0}, "Ir2": {"Vzz_1e21_V_per_m2": 9.78, "asymmetry": 0.0, "Vzz_axis": "along c", "isotope": "191Ir", "quadrupole_coupling_size_MHz": 193, "highest_NQR_line_MHz": 96.4}}}, "ground_state": {"method": "r²SCAN", "program": "dft", "energy_above_hull_meV_per_atom": 79, "magnetic_order": "ferrimagnetic", "kind_of_order_is_decided_in_this_method": false}, "notes_on_the_results": {"notes": ["By Löwdin's projections in the DFT code, Ir1's d orbitals hold 7.95 electrons, and dxy + dx²−y² − (dxz + dyz)/2 − dz² is −0.05, with z along the axis of Vzz; Ir2's d orbitals hold 7.94 electrons, and dxy + dx²−y² − (dxz + dyz)/2 − dz² is −0.01, with z along the axis of Vzz. These counts move charge from anions to cations, so they compare only between sites with like neighbours, and to about 0.03 electron. A positive imbalance makes Vzz more positive, but uneven p orbitals, which aren't counted, often outweigh it.", "The gradient at Ir1 and Ir2 is less sure than the known error says.", "At V1, V2, V3 and Co, a coarser mesh of k-points may change the gradient by up to a quarter, or by 0.04 × 10²¹ V/m² where it is small.", "The remaining notes are on the crystal's structure and ground state.", "The magnetic order is undecided, since the lowest states are too close to rank with confidence."]}, "run_times": {"this_property": ["r²SCAN single point with electric field gradients (10 atoms, 2,904 k-points, spin-polarised): 94 s on 16 vCPUs (Intel Xeon).", "r²SCAN single point with electric field gradients on a coarser k-mesh as a check (10 atoms, 1,536 k-points, spin-polarised): 3.4 min on 4 vCPUs (Intel Xeon).", "r²SCAN single point (10 atoms, 676 k-points, spin-polarised): 2.0 min on 4 vCPUs (AMD EPYC).", "Together these used 47 vCPU-minutes."]}}